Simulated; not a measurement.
{"material": "Al0.67Sc0.33N with As on 4.17% of the anion sites, stress-free", "series": ["Wurtzites with 2 As on anion sites, in a cell of 48 formula units, stress-free: the host changes", "Al0.67Sc0.33N with n As on anion sites, in a cell of 48 formula units, stress-free: the number n changes"], "method": "Plane-wave PAW DFT in our DFT code, with static nuclei, in a neutral periodic cell of 48 formula units, Al32Sc16N46As2. Structures were searched with the learned potential PET-MAD, which also proposed the steps, and relaxed on r²SCAN+rVV10's forces at the k-point (¼, ¼, ¼). Values in r²SCAN, PBEsol and LDA are each relaxed again in that functional, on its own lattice, and HSE06's are single points on the r²SCAN+rVV10 structures. Energies, gaps and charges are taken on four k-points that include Γ, after a search for lower electronic states, which also tries spin in the main method, and in the others if the gap is narrow. A gap is between the last filled and the first empty level there, a defect's included. The smooth cutoff is centred at 570 eV, or 510 eV in HSE06. The cell's size and c/a are free, and it keeps its hexagonal or cubic shape. The cations are in one fixed quasi-random arrangement. Coordinations are Hoppe's effective ones, with their weighted bond lengths. PET-MAD tried each compensating vacancy or guest anion on each site in turn, separately in each stress-free phase. The layered structure is the wurtzite's own cell, relaxed with each column's mean buckling held at zero, so it needn't be a minimum. Rock salt and zinc blende have a quasi-random arrangement of their own. Two cells' levels are lined up by the mean electrostatic potential at their N atoms. There is no vibrational, surface or interface energy.", "known_errors": ["The checks against measurements give mean differences, for r²SCAN+rVV10 unless another method is named. Our marks were set beforehand. A value's is in brackets, and changes between compositions or stresses have to be within 50% of their size, with 80% going the right way.", "The lattice constant a, against AlScN and GaScN films: 0.8% off on 13 values (mark 1%); the changes are 31% off; 9 of 9 go the right way. This met our marks.", "The ratio c/a, against AlScN, AlBN, GaScN and ZnMgO films: 0.9% off on 20 values (mark 1.5%); the changes are 33% off; 12 of 12 go the right way. This met our marks.", "The HSE06 gap, against AlScN, AlBN, AlYN and ZnMgO films: 12% off on 13 values (mark 10%); the changes are 39% off; 7 of 8 go the right way. This missed our marks.", "The dopant's share past which rock salt is lower than wurtzite, against where it first appears in films: 33% off on 4 values (mark 25%). This missed our marks. It's 49% against 35 to 40% in AlScN, 37% against 58% in ZnMgO, and 19% against 30% in AlCrN.", "Other dopants weren't checked, nor the effects of vacancies or strain.", "VASP's r²SCAN+rVV10 differs by 1% on 7 energies (of 339 meV per formula unit on average).", "In undoped crystals, on 33 energies (of 350 meV per formula unit on average), the differences from the RPA are 3% for r²SCAN+rVV10, 5% for r²SCAN, 9% for PBEsol, 6% for LDA and 4% for HSE06.", "A doped cell's stress-free phases are searched twice, the second time harder. So a lower form may remain.", "Another quasi-random arrangement of the dopants changed 36 energies between phases by 5% on average, and 27 meV per formula unit at most."], "energy_over_the_wurtzite_phase_meV_per_formula_unit": {"layered hexagonal (held flat)": {"r²SCAN+rVV10": 148.3, "r²SCAN": 159.2, "PBEsol": 107.8, "LDA": 98.5, "HSE06": 148.9, "methods_agree_on_the_sign": "yes"}, "rock salt": {"r²SCAN+rVV10": 199.8, "r²SCAN": 241.2, "PBEsol": 121.1, "LDA": 102.8, "HSE06": 207.8, "methods_agree_on_the_sign": "yes"}, "zinc blende": {"r²SCAN+rVV10": 104.3, "r²SCAN": 102.7, "PBEsol": 99.1, "LDA": 104.4, "HSE06": 105.0, "methods_agree_on_the_sign": "yes"}}, "lowest_of_these": {"r²SCAN+rVV10": "wurtzite", "r²SCAN": "wurtzite", "PBEsol": "wurtzite", "LDA": "wurtzite", "HSE06": "wurtzite"}, "changes": {"from": "AlN with Sc on 33.3% of the cation sites, stress-free", "the layered hexagonal (held flat) phase's energy over the wurtzite phase's, in meV per formula unit": {"r²SCAN+rVV10": 72.7, "r²SCAN": 72.9, "PBEsol": 67.1, "LDA": 67.5, "HSE06": 74.8, "methods_agree_on_the_sign": "yes"}, "the rock salt phase's energy over the wurtzite phase's, in meV per formula unit": {"r²SCAN+rVV10": 97.9, "r²SCAN": 93.8, "PBEsol": 94.7, "LDA": 99.5, "HSE06": 98.8, "methods_agree_on_the_sign": "yes"}, "the zinc blende phase's energy over the wurtzite phase's, in meV per formula unit": {"r²SCAN+rVV10": 0.7, "r²SCAN": 0.6, "PBEsol": 0.2, "LDA": 1.2, "HSE06": -1.9, "methods_agree_on_the_sign": "too close to tell"}, "the wurtzite phase's gap, in eV": {"r²SCAN+rVV10": -1.19, "r²SCAN": -1.21, "PBEsol": -1.11, "LDA": -1.14, "HSE06": -1.4, "methods_agree_on_the_sign": "yes"}, "the wurtzite phase's last filled and first empty levels, in eV": {"HSE06": [1.1, -0.3]}}, "phases": {"wurtzite": {"search": "PET-MAD relaxed 171 starts, of which 171 kept this phase, and r²SCAN+rVV10 refined 14.", "r²SCAN+rVV10": {"a_A": 3.288, "c_A": 5.078, "c_over_a": 1.544, "mean_u": 0.392, "least_and_most_buckling_of_a_column_A": [0.05, 0.69], "volume_per_cation_site_A3": 23.77, "by_element": {"Al": {"coordination": 3.8, "bond_A": 1.91, "bader_charge_e": 2.48}, "Sc": {"coordination": 3.9, "bond_A": 2.096, "bader_charge_e": 1.87}, "N": {"coordination": 3.8, "bond_A": 1.949, "bader_charge_e": -2.29}, "As": {"coordination": 4.7, "bond_A": 2.427, "bader_charge_e": -2.01}}}, "r²SCAN": {"a_A": 3.292, "c_A": 5.091}, "PBEsol": {"a_A": 3.291, "c_A": 5.07}, "LDA": {"a_A": 3.266, "c_A": 5.021}, "gap_eV": {"r²SCAN+rVV10": 2.51, "r²SCAN": 2.54, "PBEsol": 2.08, "LDA": 2.0, "HSE06": 3.18}, "lowest_sites_found": [{"what": "As", "bonded_sites": ["Al", "Al", "Al", "Sc"]}, {"what": "As", "bonded_sites": ["Al", "Al", "Sc", "Sc"]}]}, "layered hexagonal (held flat)": {"r²SCAN+rVV10": {"a_A": 3.483, "c_A": 4.286, "c_over_a": 1.231, "mean_u": 0.5, "least_and_most_buckling_of_a_column_A": [0.0, 0.0], "volume_per_cation_site_A3": 22.52, "by_element": {"Al": {"coordination": 4.4, "bond_A": 1.977, "bader_charge_e": 2.5}, "Sc": {"coordination": 4.7, "bond_A": 2.137, "bader_charge_e": 1.86}, "N": {"coordination": 4.5, "bond_A": 2.016, "bader_charge_e": -2.3}, "As": {"coordination": 4.9, "bond_A": 2.44, "bader_charge_e": -1.91}}}, "r²SCAN": {"a_A": 3.488, "c_A": 4.294}, "PBEsol": {"a_A": 3.49, "c_A": 4.267}, "LDA": {"a_A": 3.462, "c_A": 4.226}, "gap_eV": {"r²SCAN+rVV10": 1.64, "r²SCAN": 1.67, "PBEsol": 1.22, "LDA": 1.13, "HSE06": 2.33}, "last_filled_and_first_empty_levels'_shifts_from_the_wurtzite_phase_eV": {"HSE06": [0.59, -0.27]}}, "rock salt": {"search": "PET-MAD relaxed 171 starts, of which 171 kept this phase, and r²SCAN+rVV10 refined 18.", "r²SCAN+rVV10": {"a_A": 4.287, "volume_per_cation_site_A3": 19.7, "by_element": {"Al": {"coordination": 5.2, "bond_A": 2.042, "bader_charge_e": 2.51}, "Sc": {"coordination": 5.7, "bond_A": 2.19, "bader_charge_e": 1.89}, "N": {"coordination": 5.3, "bond_A": 2.083, "bader_charge_e": -2.31}, "As": {"coordination": 5.7, "bond_A": 2.398, "bader_charge_e": -2.12}}}, "r²SCAN": {"a_A": 4.296}, "PBEsol": {"a_A": 4.28}, "LDA": {"a_A": 4.243}, "gap_eV": {"r²SCAN+rVV10": 0.89, "r²SCAN": 0.94, "PBEsol": 0.42, "LDA": 0.3, "HSE06": 1.46}, "last_filled_and_first_empty_levels'_shifts_from_the_wurtzite_phase_eV": {"HSE06": [1.08, -0.64]}, "lowest_sites_found": [{"what": "As", "bonded_sites": ["Al", "Al", "Al", "Al", "Sc", "Sc"]}, {"what": "As", "bonded_sites": ["Al", "Al", "Al", "Al", "Al", "Sc"]}]}, "zinc blende": {"search": "PET-MAD relaxed 171 starts, of which 171 kept this phase, and r²SCAN+rVV10 refined 18.", "r²SCAN+rVV10": {"a_A": 4.58, "volume_per_cation_site_A3": 24.02, "by_element": {"Al": {"coordination": 3.8, "bond_A": 1.915, "bader_charge_e": 2.47}, "Sc": {"coordination": 4.0, "bond_A": 2.087, "bader_charge_e": 1.88}, "N": {"coordination": 3.8, "bond_A": 1.954, "bader_charge_e": -2.27}, "As": {"coordination": 4.0, "bond_A": 2.328, "bader_charge_e": -2.26}}}, "r²SCAN": {"a_A": 4.587}, "PBEsol": {"a_A": 4.581}, "LDA": {"a_A": 4.543}, "gap_eV": {"r²SCAN+rVV10": 2.34, "r²SCAN": 2.37, "PBEsol": 1.9, "LDA": 1.89, "HSE06": 2.91}, "last_filled_and_first_empty_levels'_shifts_from_the_wurtzite_phase_eV": {"HSE06": [-0.23, -0.5]}, "lowest_sites_found": [{"what": "As", "bonded_sites": ["Al", "Al", "Al", "Al"]}, {"what": "As", "bonded_sites": ["Al", "Al", "Al", "Al"]}]}}, "r²SCAN+rVV10_structure_of_the_wurtzite_phase": {"cell_A": [[9.864, 0.0, 0.0], [0.0, 11.39, 0.0], [0.0, 0.0, 10.156]], "fractional_positions": {"Al": "0.9954 0.0097 0.0032; 0.1632 0.2478 0.0000; 0.9969 0.1619 0.2515; 0.9932 0.0069 0.5044; 0.1477 0.2590 0.5019; 0.9932 0.1694 0.7535; 0.1577 0.4188 0.7552; 0.9900 0.6683 0.2624; 0.1334 0.9115 0.2564; 0.9888 0.4972 0.5114; 0.9895 0.6638 0.7491; 0.1238 0.9055 0.7589; 0.3306 0.1998 0.2659; 0.5092 0.4146 0.2588; 0.5137 0.2542 0.4995; 0.3386 0.4970 0.0072; 0.5093 0.7404 0.0011; 0.5404 0.9029 0.2634; 0.5170 0.7475 0.5078; 0.5418 0.8943 0.7531; 0.8303 0.2446 0.9995; 0.6698 0.1616 0.2599; 0.6760 0.9979 0.5047; 0.8321 0.2476 0.5069; 0.6727 0.1642 0.7484; 0.8313 0.4090 0.7517; 0.6620 0.4936 0.0004; 0.8393 0.9206 0.2614; 0.6780 0.5006 0.5078; 0.8307 0.7510 0.5091; 0.6788 0.6605 0.7543; 0.8364 0.9220 0.7491", "Sc": "0.1569 0.4209 0.2417; 0.9914 0.4967 0.9869; 0.1591 0.7503 0.0063; 0.1585 0.7540 0.4952; 0.3334 0.9951 0.9441; 0.4975 0.2510 0.0026; 0.3375 0.0041 0.4485; 0.3274 0.1940 0.7271; 0.5079 0.4227 0.7446; 0.3423 0.6743 0.2464; 0.3318 0.4953 0.4916; 0.3329 0.6723 0.7485; 0.6708 0.0004 0.0026; 0.8303 0.4076 0.2507; 0.8318 0.7565 0.9947; 0.6795 0.6609 0.2505", "N": "0.9914 0.0033 0.1923; 0.1591 0.2434 0.1910; 0.9933 0.1681 0.4420; 0.1430 0.4178 0.4459; 0.9904 0.0069 0.6917; 0.1373 0.2635 0.6883; 0.9978 0.1714 0.9435; 0.1774 0.4121 0.9501; 0.9871 0.5159 0.1903; 0.1493 0.7506 0.2174; 0.9806 0.6571 0.4514; 0.1434 0.9275 0.4380; 0.9932 0.4987 0.7066; 0.1430 0.7493 0.7026; 0.9953 0.6663 0.9329; 0.1414 0.9206 0.9411; 0.5058 0.2527 0.2134; 0.3290 0.1981 0.4549; 0.5215 0.4158 0.4497; 0.5222 0.2497 0.6861; 0.3203 0.1775 0.9302; 0.4976 0.4248 0.9481; 0.3470 0.4924 0.2038; 0.5188 0.7561 0.1868; 0.3493 0.6763 0.4557; 0.5295 0.9047 0.4461; 0.3178 0.4944 0.6960; 0.5257 0.7402 0.6933; 0.3418 0.6612 0.9637; 0.5185 0.8929 0.9340; 0.6808 0.0004 0.2096; 0.8320 0.2325 0.1888; 0.6708 0.1626 0.4482; 0.8325 0.4108 0.4582; 0.6775 0.9994 0.6942; 0.8324 0.2468 0.6946; 0.6721 0.1701 0.9350; 0.8152 0.4036 0.9416; 0.6591 0.4894 0.1869; 0.8462 0.7634 0.2016; 0.6748 0.6627 0.4555; 0.8379 0.9163 0.4512; 0.6874 0.5051 0.6933; 0.8328 0.7547 0.7014; 0.6632 0.6527 0.9439; 0.8455 0.9292 0.9339", "As": "0.3423 0.0014 0.1936; 0.3348 0.9763 0.6900"}}, "run_times": ["one phase's search with PET-MAD, and its r²SCAN+rVV10 relaxations in our DFT code, 6 runs (96 atoms): 653 to 2,055 s each on 8 vCPUs (AMD EPYC 9755, Intel Xeon).", "one route's r²SCAN+rVV10 relaxations and elastic bands in our DFT code, with starts and steps from PET-MAD (96 atoms): 838 s on 8 vCPUs (AMD EPYC 9755).", "r²SCAN+rVV10 single points in our DFT code, with a search for lower electronic states and Bader charges (96 atoms): 1,011 s on 8 vCPUs (AMD EPYC 9755).", "the phases, bands and saddle relaxed again in r²SCAN, in our DFT code, with steps from PET-MAD (96 atoms): 513 s on 8 vCPUs (AMD EPYC 9755).", "r²SCAN single points in our DFT code, with a search for lower electronic states (96 atoms): 430 s on 8 vCPUs (AMD EPYC 9755).", "the phases, bands and saddle relaxed again in PBEsol, in our DFT code, with steps from PET-MAD (96 atoms): 518 s on 8 vCPUs (AMD EPYC 9755).", "PBEsol single points in our DFT code, with a search for lower electronic states (96 atoms): 154 s on 8 vCPUs (AMD EPYC 9755).", "the phases, bands and saddle relaxed again in LDA, in our DFT code, with steps from PET-MAD (96 atoms): 399 s on 8 vCPUs (AMD EPYC 9755).", "LDA single points in our DFT code, with a search for lower electronic states (96 atoms): 142 s on 8 vCPUs (AMD EPYC 9755).", "HSE06 single points in our DFT code, with a search for lower electronic states (96 atoms): 51 s on one H100."]}